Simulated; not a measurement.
{"formula": "Zr2Mo", "space_group": "Cmcm", "property": "orbital make-up of the electronic states", "method": {"name": "r²SCAN, with Löwdin's projections of the states", "program": "our DFT code", "known_error": "In our tests on 61 crystals, our DFT code and VASP agreed within 0.05 eV on a centre and 1 point on a share nine times in ten, but another choice of orbitals often changes a share by 10 to 60% of itself, and typically moves a centre by 0.1 eV, or by 0.3 for an early metal's d and 0.7 for a metal's p."}, "notes": ["Our DFT code projects the states on free atoms' orbitals, made orthogonal by Löwdin's method, and our own script averages over energy, so counts and shares are approximate.", "A shell's centre is the mean energy of the middle 80% of its filled states, over all its element's atoms, and its marks are the means around their 10% and 90% points. Its count includes its share of the bonds, so a formally empty shell has one too.", "Energies are from the Fermi level, and states are counted down to −17 eV. A shell may have gaps between its marks, so its centre is a mean and needn't be a level. Weight in a distant band can pull a mark far out, and the centre too.", "Densities of states are of both spins, and are converged to about 5%, except beside narrow peaks and in dips. Those at the Fermi level are averaged over about 0.1 eV, so beside a steep edge they take in its tail.", "The rest of the states lies in shells that aren't named, such as most elements' outer s, or in no orbital, as between the atoms. Most metals' empty p shells aren't projected on, so their neighbours' counts and shares take in part of that weight."], "structure": {"cell": {"a": 3.389, "b": 14.311, "c": 5.034}, "sites": [["Zr", "4c", 0, 0.0739, 0.25], ["Zr", "4c", 0, 0.7727, 0.25], ["Mo", "4c", 0, 0.4214, 0.25]], "relaxed_in": "r²SCAN", "starting_structure": "a calculated one from the Open Quantum Materials Database"}, "values": {"filled_shells": {"Zr 4d": {"electrons_per_atom": 3.0, "centre_eV": -1.51, "lower_mark_eV": -2.9, "upper_mark_eV": -0.3}, "Mo 4d": {"electrons_per_atom": 5.4, "centre_eV": -1.46, "lower_mark_eV": -2.9, "upper_mark_eV": -0.4}}, "states_at_the_fermi_level_per_eV_per_atom": 1.02, "mean_states_per_eV_per_atom_in_ranges_from_the_fermi_level": {"−1.5 to 0 eV": 1.54, "−0.3 to 0 eV": 1.18, "0 to 0.3 eV": 1.02, "0 to 1.5 eV": 0.74}, "shares_at_the_fermi_level_percent": {"Zr 4d": 53, "Mo 4d": 34, "the rest": 13}, "states_at_the_fermi_level_per_eV_per_atom_of_its_element": {"Zr 4d": 0.8, "Mo 4d": 1.03}}, "ground_state": {"method": "r²SCAN", "program": "our DFT code", "energy_above_hull_meV_per_atom": 104, "magnetic_order": "none"}, "notes_on_the_results": {"notes": ["Within 1.5 eV of the Fermi level the density of states, per eV and atom and averaged over about 0.1 eV, is highest (1.86) at −1.20 eV. It stays above half of that from −1.53 to +0.33 eV, which reaches beyond those 1.5 eV. Within 1.5 eV of the Fermi level it is lowest (0.48) at the upper end of that range."]}, "run_times": {"this_property": ["Our DFT code, r²SCAN single point with density of states (6 atoms, 847 k-points, 5,200-point k-mesh for the density of states): 76 s on 16 vCPUs (Intel Xeon)."]}}